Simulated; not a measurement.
{"formula": "Yb4Rh7Sb6", "space_group": "Im-3m", "property": "Mössbauer parameters", "of": {"nucleus": "121Sb"}, "method": {"name": "r²SCAN", "program": "dft", "known_error": "In our tests its isomer shifts missed 16 measured ones by 0.5 mm/s on average, and its quadrupole couplings missed 83 measured ones of various elements, three of them Sb's, by 10% in the median."}, "notes": ["The parameters are for atoms at rest. Velocities are for the γ ray of 37.13 keV. The coupling is eQVzz, for the ground level's tabulated quadrupole moment Q of −543 mb (Stone, IAEA, INDC(NDS)-0833, 2021).", "The hyperfine field rests on the calculated magnetic order, leaves out its orbital and dipolar parts, and isn't given as a value. At Sb in Pd₂MnSb it was 15% too large (Phys. Rev. C 13, OSTI 7362589).", "The isomer shift is against InSb, from the density at the nucleus by a straight line that is fitted to the measured shifts of 16 sites. In our tests that line put InSb itself at +0.47 mm/s, and not at zero. How well it ranks similar crystals hasn't been tested.", "Spin–orbit coupling is left out, which can move the gradients at and beside Yb and Sb. In our tests it moved some heavy elements' by next to nothing, and Bi's in Bi₂Se₃ by over half.", "The gradients are those of the magnetic state, whose order, uneven filling of the orbitals or slight distortion can give a site a gradient or an asymmetry that the structure's symmetry forbids.", "The remaining notes are on the crystal's structure and ground state.", "r²SCAN binds trivalent Yb too weakly, by about 0.6 eV for each Yb atom beyond its usual error, and divalent YbCl₂ by 0.4, in our tests against measurement.", "r²SCAN puts ytterbium's filled 4f states too high, which often closes a gap, and then makes its magnetic order unreliable."], "caution": "The crystal's structure or ground state is in some doubt; see the notes after the results.", "structure": {"cell": {"a": 8.719}, "sites": [["Yb", "8c", 0.25, 0.25, 0.25], ["Rh", "2a", 0, 0, 0], ["Rh", "12d", 0.25, 0, 0.5], ["Sb", "12e", 0.3183, 0, 0]], "relaxed_in": "r²SCAN", "starting_structure": "a measured one from the Crystallography Open Database"}, "values": {"sites": {"Sb": {"isomer_shift_mm_per_s": 1.64, "quadrupole_coupling_mm_per_s": -3.44, "Vzz_1e21_V_per_m2": 7.84, "asymmetry": 0, "Vzz_axis": "along ⟨100⟩ (towards a neighbouring Rh)", "contact_hyperfine_field_T": null}}}, "ground_state": {"method": "r²SCAN", "program": "dft", "energy_above_hull_meV_per_atom": 0, "magnetic_order": "ferromagnetic", "kind_of_order_is_decided_in_this_method": false}, "notes_on_the_results": {"notes": ["At Sb the calculation gives a contact hyperfine field of −0.4 T, counted as positive along the crystal's net spin moment.", "By Löwdin's projections, Sb's valence shell holds 1.39 s and 3.36 p electrons, of which the p orbital along the axis of Vzz holds 1.06 electrons, and the two across it 1.15 each on average. These counts move charge from anions to cations, so they compare only between sites with like neighbours, and to about 0.03 electron. In our tests an imbalance of under 0.2 electron followed the gradient poorly. In a few test crystals an s electron was worth about −19 mm/s of shift, and a p electron +1.", "The remaining notes are on the crystal's structure and ground state.", "The magnetic order is undecided, since the lowest states are too close to rank with confidence. DFT often gives a metal weak moments that the real one lacks, so this one's may not be real.", "Spin–orbit coupling takes the ground state's density of states at the Fermi level from 1.44 to 2.20 per eV per atom. So large a change may come from a sharp peak, and is then unreliable.", "Its moment on Yb probably comes from its 4f states lying too high, since divalent Yb has none."]}, "run_times": {"this_property": ["r²SCAN single point with electric field gradients, 2 runs (17 atoms, spin-polarised): 67 s (7×7×7 k-mesh) and 70 s (9×9×9 k-mesh) on 16 vCPUs (AMD EPYC).", "r²SCAN single point (17 atoms, 7×7×7 k-mesh, spin-polarised): 81 s on 16 vCPUs (AMD EPYC).", "Together these used 58 vCPU-minutes."]}}